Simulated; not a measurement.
{"formula": "CaFe6Ge6", "space_group": "P6/mmm", "property": "relaxed structure and formation energy", "method": {"name": "r²SCAN", "program": "dft", "known_error": "On magnetic metals in our tests, it missed measured formation enthalpies by 0.08 eV per atom and volumes by 2% on average. Its competing phases and elements may have used any of our builds. Put on one zero, their energies agreed within 0.13 meV per atom in nine of ten, but about one magnetic run in fifty ended in another state."}, "notes": ["A learned potential took the relaxation's first steps, and DFT finished it. No distortion of lower symmetry was looked for, except any that an order of spins or orbitals brings, so the crystal may be unstable against one.", "The hull is built from a list of measured and predicted phases of these elements, in the same method. Most of those were relaxed by a learned potential and then loosely by DFT, which in a few left the potential's cell as it was.", "In our tests the cohesive energies of 22 transition metals missed by 0.4 eV per atom on average, and a compound carries its elements' errors in proportion.", "The states at the Fermi level are averaged over about 0.1 eV.", "A label such as Ge1 counts that element's sites, in the structure's order.", "The formation energy is relative to fcc Ca, ferromagnetic bcc Fe and diamond Ge.", "Our list of phases has no other structure of this formula, so none was compared.", "r²SCAN puts the magnetic metals Cr, Fe and Co too low in energy beside many of their compounds, so one that has been made can seem unstable, most of all where that element is among its competing phases. In our tests, the formation energies of CoSb, Co₂P, Zr₂Co, HfCo₂, FeGe, FeSi and Cr₃Si lay about 0.1 to 0.2 eV per atom above measured ones, but those of Pt's alloys with Cr or Fe (CrPt₃, FePt, FePt₃ and Fe₃Pt) lay about as far below.", "r²SCAN can give a metal moments that are too large, or that the real one lacks, and can choose the wrong order."], "values": {"formation_energy_eV_per_atom": -0.15, "energy_above_hull_meV_per_atom": 26, "cohesive_energy_eV_per_atom": 4.25, "band_gap_eV": 0.0, "states_at_fermi_level_per_eV_per_atom": 0.26, "unenhanced_sommerfeld_coefficient_mJ_per_K2_per_mol_of_atoms": 0.62, "density_g_per_cm3": 7.27, "volume_Å3_per_atom": 14.26, "magnetic_order": "antiferromagnetic", "kind_of_order_is_decided_in_this_method": true, "net_moment_μB_per_formula_unit": 0.0, "dimensions_of_bonding": 3, "is_polar": false, "nearest_neighbours_Å": {"Ge–Ge": 2.5, "Fe–Ge": 2.51, "Ca–Ge": 2.83}, "neighbours": {"Ca": "8 Ge (2 at 2.83 and 6 at 2.96 Å) and 12 Fe at 3.28 Å", "Fe": "6 Ge (2 at 2.51, 2 at 2.52 and 2 at 2.68 Å), 4 Fe at 2.56 Å and 2 Ca at 3.28 Å", "Ge1": "6 Fe at 2.52 Å, 3 Ge at 2.96 Å and 3 Ca at 2.96 Å", "Ge2": "6 Fe at 2.51 Å and 3 Ge at 2.96 Å", "Ge3": "1 Ge at 2.50 Å, 6 Fe at 2.68 Å and 1 Ca at 2.83 Å"}, "lowest_mixture_of_other_formulas": [{"formula": "Fe3Ge", "space_group": "Pm-3m", "share_of_atoms": 0.615, "formation_energy_eV_per_atom": -0.075, "structure_is_from": "the Materials Project"}, {"formula": "CaGe2", "space_group": "R-3m", "share_of_atoms": 0.231, "formation_energy_eV_per_atom": -0.56, "structure_is_from": "the Materials Project"}, {"formula": "Ge", "share_of_atoms": 0.154}], "energy_above_that_mixture_meV_per_atom": 26}, "structure": {"cell": {"a": 5.12, "c": 8.164}, "sites": [["Ca", "1a", 0, 0, 0], ["Fe", "6i", 0.5, 0, 0.2507], ["Ge", "2c", "1/3", "2/3", 0], ["Ge", "2d", "1/3", "2/3", 0.5], ["Ge", "2e", 0, 0, 0.3466]], "relaxed_in": "r²SCAN", "before_relaxation": {"source": "a guess, made by putting other elements into another crystal's structure, and relaxing or resizing it with learned potentials", "space_group": "P6/mmm", "cell": {"a": 5.096, "c": 8.172}, "sites": [["Ca", "1a", 0, 0, 0], ["Fe", "6i", 0.5, 0, 0.2507], ["Ge", "2c", "1/3", "2/3", 0], ["Ge", "2d", "1/3", "2/3", 0.5], ["Ge", "2e", 0, 0, 0.348]]}}, "notes_on_the_results": {"notes": ["The relaxed crystal is itself among the listed phases, one built by analogy with a form of MgFe₆Ge₆."]}, "run_times": {"relaxation_and_ground_state": ["The learned potential PET-OMat, first guess at the structure, which DFT may not use (13 atoms): 9 s on 4 vCPUs (AMD EPYC).", "r²SCAN single point, 5 runs (13 atoms): from 11 s (320 k-points, light settings) to 34 s (384 k-points, spin-polarised, light settings) on 4 vCPUs, summing to 1.9 min.", "r²SCAN single point, 14 runs (spin-polarised): from 10 s (13 atoms, 8×8×8 k-mesh, light settings) to 54 s (26 atoms, 256 k-points, light settings) on 16 vCPUs (AMD EPYC), summing to 5.7 min.", "r²SCAN relaxation, 3 runs (13 atoms, 320 k-points, spin-polarised): from 14 s (5 steps) to 96 s (10 steps) on 16 vCPUs (AMD EPYC), summing to 2.2 min.", "r²SCAN single point with band energies (13 atoms, 600 k-points, bands at 125 k-points, spin-polarised): 36 s on 16 vCPUs (AMD EPYC).", "Together these used 2.4 vCPU-hours."]}}